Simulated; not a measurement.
{"formula": "CaAgP", "space_group": "P2_1/m", "property": "relaxed structure and formation energy", "method": {"name": "r²SCAN", "program": "dft", "known_error": "On compounds other than oxides and halides in our tests, it missed measured formation enthalpies by 0.06 eV per atom and volumes by 1.6% on average. Its competing phases and elements may have used any of our builds. Put on one zero, their energies agreed within 0.13 meV per atom in nine of ten, but about one magnetic run in fifty ended in another state."}, "notes": ["A learned potential took the relaxation's first steps, and DFT finished it. No distortion of lower symmetry was looked for, except any that an order of spins or orbitals brings, so the crystal may be unstable against one.", "The hull is built from a list of measured and predicted phases of these elements, in the same method. Most of those were relaxed by a learned potential and then loosely by DFT, which in a few left the potential's cell as it was.", "In our tests the cohesive energies of 22 transition metals missed by 0.4 eV per atom on average, and a compound carries its elements' errors in proportion.", "A label such as Ca1 counts that element's sites, in the structure's order.", "The formation energy is relative to fcc Ca, fcc Ag and black P (measured enthalpies usually start from red P or else from white P, which lies higher)."], "caution": "Some of these results are doubtful; see the notes after them.", "values": {"formation_energy_eV_per_atom": -0.869, "energy_above_hull_meV_per_atom": 7, "cohesive_energy_eV_per_atom": 3.65, "band_gap_eV": 0.27, "gap_is_direct": true, "least_direct_gap_eV": 0.27, "density_g_per_cm3": 4.97, "volume_Å3_per_atom": 19.93, "magnetic_order": "none", "dimensions_of_bonding": 3, "is_polar": false, "nearest_neighbours_Å": {"Ag–P": 2.66, "Ca–P": 2.89}, "neighbours": {"Ca1 and Ca2": "5 P at 2.89 to 2.99 Å and 5 Ag at 3.17 to 3.40 Å", "Ca3": "5 P (1 at 2.92, 2 at 2.99 and 2 at 3.01 Å) and 7 Ag at 3.12 to 3.30 Å", "Ag1": "4 P (2 at 2.68, 1 at 2.69 and 1 at 2.71 Å), 1 Ag at 2.99 Å and 6 Ca (2 at 3.17, 2 at 3.30 and 2 at 3.32 Å) [AgP₄ tetrahedron, angles 97 to 115°]", "Ag2": "4 P (1 at 2.66, 1 at 2.75 and 2 at 2.76 Å), 3 Ag at 2.99 Å and 5 Ca (2 at 3.17, 1 at 3.19 and 2 at 3.24 Å) [AgP₄ tetrahedron, angles 98 to 117°]", "Ag3": "4 P (1 at 2.66, 2 at 2.67 and 1 at 2.79 Å), 2 Ag at 3.07 Å and 6 Ca at 3.12 to 3.40 Å [AgP₄ tetrahedron, angles 99 to 116°]", "P1": "4 Ag (2 at 2.67, 1 at 2.69 and 1 at 2.79 Å) and 5 Ca (1 at 2.92, 2 at 2.95 and 2 at 3.01 Å)", "P2": "5 Ag (2 at 2.68, 1 at 2.75 and 2 at 2.76 Å) and 4 Ca (1 at 2.89, 1 at 2.92 and 2 at 2.99 Å)", "P3": "3 Ag (2 at 2.66 and 1 at 2.71 Å) and 6 Ca (2 at 2.98 and 4 at 2.99 Å) [PAg₃Ca₆ tricapped trigonal prism]"}, "shortest_distances_of_other_pairs_Å": {"Ca–Ca": 3.65}, "lowest_mixture_of_other_formulas": [{"formula": "CaP", "space_group": "P-62m", "share_of_atoms": 0.667, "formation_energy_eV_per_atom": -1.283, "structure_is_from": "the Materials Project"}, {"formula": "Ag", "share_of_atoms": 0.333}], "energy_above_that_mixture_meV_per_atom": -14}, "measured": ["Measured on CaAgP (P-62m): volume 19.93 Å³/atom (diffraction)."], "structure": {"cell": {"a": 7.084, "b": 4.185, "c": 12.104, "beta": 90.23}, "sites": [["Ca", "2e", 0.0321, 0.25, 0.1222], ["Ca", "2e", 0.1591, 0.25, 0.4183], ["Ca", "2e", 0.5336, 0.25, 0.2084], ["Ag", "2e", 0.1351, 0.25, 0.7071], ["Ag", "2e", 0.5041, 0.25, 0.5882], ["Ag", "2e", 0.6412, 0.25, 0.9583], ["P", "2e", 0.253, 0.25, 0.919], ["P", "2e", 0.7509, 0.25, 0.4134], ["P", "2e", 0.7593, 0.25, 0.7497]], "relaxed_in": "r²SCAN", "before_relaxation": {"source": "a calculated one from the Alexandria database", "space_group": "P2_1/m", "cell": {"a": 7.109, "b": 4.202, "c": 12.166, "beta": 90.34}, "sites": [["Ca", "2e", 0.0325, 0.25, 0.1218], ["Ca", "2e", 0.1588, 0.25, 0.4181], ["Ca", "2e", 0.5338, 0.25, 0.209], ["Ag", "2e", 0.1342, 0.25, 0.7068], ["Ag", "2e", 0.5045, 0.25, 0.5888], ["Ag", "2e", 0.6417, 0.25, 0.9584], ["P", "2e", 0.2529, 0.25, 0.9185], ["P", "2e", 0.751, 0.25, 0.4142], ["P", "2e", 0.7598, 0.25, 0.75]]}}, "notes_on_the_results": {"notes": ["With a gap as narrow as this crystal's, r²SCAN can put the wrong valley lowest, as it does in Ge.", "Through its 5 P, Ca1 shares edges with 7 Ca and 5 Ag, and corners with 8 Ca (Ca–P–Ca 135 to 139°) and 8 Ag. Through its 5 P, Ca2 shares edges with 6 Ca and 6 Ag, and corners with 7 Ca (Ca–P–Ca 123 to 139°) and 9 Ag. Through its 5 P, Ca3 shares edges with 5 Ca and 7 Ag, and corners with 11 Ca (Ca–P–Ca 123 to 139°) and 5 Ag. Through its 4 P, Ag1 shares edges with 7 Ca and 1 Ag, and corners with 5 Ca and 11 Ag (Ag–P–Ag 103 to 142°). Through its 4 P, Ag2 shares edges with 5 Ca and 3 Ag, and corners with 8 Ca and 8 Ag (Ag–P–Ag 98 to 142°). Through its 4 P, Ag3 shares edges with 6 Ca and 2 Ag, and corners with 9 Ca and 7 Ag (Ag–P–Ag 103 to 128°).", "The crystal lies 7 meV per atom above another structure of this formula, a measured one (COD 7209300) in space group P-62m. That structure has a formation energy of −0.876 eV per atom and 19.9 Å³ per atom, and is listed with 9 atoms in its primitive cell. On its own mesh of k-points, that structure's gap is 0.2 eV in r²SCAN (a full calculation, which looks between those k-points, may find it up to 1 eV narrower, or closed).", "No moments survive from a start with parallel spins.", "The band gap is direct, at Γ.", "In r²SCAN, a gap as narrow as this crystal's is often half the real one, or less."]}, "run_times": {"relaxation_and_ground_state": ["The learned potential PET-MAD, first guess at the structure, which DFT may not use (18 atoms): 14 s on 4 vCPUs (AMD EPYC).", "r²SCAN single point, 3 runs (18 atoms): from 7 s (30 k-points, light settings) to 22 s (24 k-points, spin-polarised) on 4 vCPUs (AMD EPYC), summing to 41 s.", "r²SCAN single point, 2 runs (18 atoms): 10 s (128 k-points) and 11 s (135 k-points) on 16 vCPUs (AMD EPYC).", "r²SCAN relaxation (18 atoms, 60 k-points, 5 steps): 12 s on 16 vCPUs (AMD EPYC).", "r²SCAN single point with band energies (18 atoms, 72 k-points, bands at 131 k-points): 21 s on 16 vCPUs (AMD EPYC).", "r²SCAN single point with band energies (18 atoms, 72 k-points, bands at 5 k-points): 20 s on 4 vCPUs (AMD EPYC).", "Together these used 19 vCPU-minutes."]}}